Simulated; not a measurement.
{"formula": "RbGa(SeO4)2", "space_group": "C2/m", "property": "spin–orbit splittings at the band edges", "method": {"name": "r²SCAN with spin–orbit coupling", "program": "dft", "known_error": "In our tests on 11 semiconductors with no atom heavier than tellurium, r²SCAN's split-off energies were typically 5% under the measured ones (in Carrier and Wei, arXiv:cond-mat/0403409), while its gaps are usually too narrow, and its spin splittings have had only one test against measurement (Sakano et al., arXiv:1205.3005)."}, "notes": ["The bands, and so the gap, were made self-consistent with spin–orbit coupling, with no atom moved.", "The crystal has an inversion, which with time reversal keeps every level twofold, so no band's spins are split.", "Coordinates of k are in the reciprocal axes of the conventional cell.", "The remaining notes are on the crystal's structure and ground state.", "The gap in r²SCAN is typically 20 to 30% too narrow, by our tests."], "structure": {"cell": {"a": 8.272, "b": 5.376, "c": 8.318, "beta": 96.36}, "sites": [["Rb", "2a", 0, 0, 0], ["Ga", "2c", 0, 0, 0.5], ["Se", "4i", 0.377, 0, 0.6885], ["O", "4i", 0.2358, 0, 0.5324], ["O", "4i", 0.3159, 0, 0.866], ["O", "8j", -0.0054, 0.252, 0.6731]], "relaxed_in": "r²SCAN", "starting_structure": "a calculated one from the Open Quantum Materials Database"}, "values": {"r²SCAN_gap_without_the_coupling_eV": 3.77, "r²SCAN_gap_with_the_coupling_eV": 3.77, "valence_top_at": "zone-boundary point k = (1, 0, 0)", "conduction_bottom_at": "Γ", "valence_spin_splitting_meV": 0, "valence_spin_splitting_coefficient_α_eV_Å": 0, "conduction_spin_splitting_meV": 0, "conduction_spin_splitting_coefficient_α_eV_Å": 0}, "ground_state": {"method": "r²SCAN", "program": "dft", "energy_above_hull_meV_per_atom": 0, "magnetic_order": "none"}, "notes_on_the_results": {"notes": ["Without the coupling, neither edge is a threefold level that lies clear of the other bands, so no split-off energy is given."]}, "run_times": {"this_property": ["r²SCAN+SOC single point with band energies (12 atoms, 50 k-points, with a search for the band edges over many further k-points): 17 s on 16 vCPUs (Intel Xeon)."]}}